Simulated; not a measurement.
{"formula": "ScZr5N6", "space_group": "C2/m", "property": "surface energy and work function", "of": {"face": "(1 0 -1)", "termination": "ScZr5N6, with ScZr5N6 at 2.29 Å beneath it as cut"}, "method": {"name": "r²SCAN on a slab", "program": "dft", "known_error": "In our r²SCAN tests, work functions were 0.2 eV too low on average and up to 0.7 (37 faces of 16 crystals), and five elements' mean surface energies within 21% of measurement; compounds' are untested."}, "notes": ["The surface stress is rough: in our test on one face of a metal, it went from 0.8 to 1.9 N/m with the mesh and the thickness.", "The cut breaks 25.5 Zr–Zr (3.22 to 3.25 Å), 16.0 Zr–N (2.28 to 2.32 Å), 12.8 Sc–Zr (3.22 to 3.23 Å) and 3.2 Sc–N (2.25 Å) bonds per nm², for the two new faces together.", "The slab is bare and stoichiometric. A learned potential (PET-OMat) chose its cut and starting positions, from which r²SCAN relaxed it. A reconstruction may have been missed, and no other thickness was tried."], "values": {"surface_energy_J_per_m2": 1.59, "work_function_eV": 2.03, "tensile_surface_stress_averaged_over_directions_N_per_m": 3.6, "outer_atoms_move_out_from_slab_middle_A": {"N": 0.03, "Zr": -0.12, "Sc": -0.07}}, "structure": {"cell": {"a": 5.598, "b": 9.694, "c": 5.598, "beta": 109.49}, "sites": [["Sc", "2a", 0, 0, 0], ["Zr", "2d", 0, 0.5, 0.5], ["Zr", "4g", 0, 0.3335, 0], ["Zr", "4h", 0, 0.1645, 0.5], ["N", "4i", 0.2472, 0, 0.754], ["N", "8j", 0.2478, 0.1652, 0.2492]], "relaxed_in": "r²SCAN", "starting_structure": "a calculated one from the Alexandria database", "slab": {"atoms": 60, "thickness_A": 11.4, "surface_cell": {"a": 6.46, "b": 9.69, "gamma": 90.0}}}, "ground_state": {"method": "r²SCAN", "program": "dft", "energy_above_hull_meV_per_atom": 7, "magnetic_order": "none"}, "run_times": {"this_property": ["The learned potential PET-OMat, first guess at the structure, which DFT may not use (12 atoms): 10 s on 4 vCPUs (Intel Xeon).", "The learned potential PET-OMat, screening and relaxations of candidate slabs, 3 runs (at most 112 atoms): from 20 s (1 face) to 3.5 min (17 faces) on 16 vCPUs, summing to 4.8 min.", "r²SCAN relaxation in a fixed cell, 2 runs (cell with vacuum, 6 steps): 62 s (60 atoms, 20 k-points) and 63 s (48 atoms, 28 k-points) on 16 vCPUs.", "r²SCAN relaxation in a fixed cell (60 atoms, 24 k-points, cell with vacuum, 5 steps): 5 s on one H100 GPU.", "r²SCAN single point, 3 runs: from 74 s (60 atoms, 48 k-points, cell with vacuum) to 2.1 min (24 atoms, 780 k-points) on 16 vCPUs, summing to 4.7 min.", "r²SCAN single point, 3 runs: from 2.7 min (12 atoms, 1,392 k-points) to 8.4 min (12 atoms, 1,566 k-points) on 4 vCPUs, summing to 18 min.", "Together these used 4.3 vCPU-hours and 5 s of an H100.", "These runs were for 3 cuts of its faces together."]}}